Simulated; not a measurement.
{"property": "capture of carriers at a defect's level", "host": "wurtzite ZnO", "formula": "ZnO", "space_group": "P6_3mc", "defect": "Bi on a site of Zn", "symbol": "Bi_Zn", "level": "(+2/+1)", "series": ["Capture at the levels of Bi_Zn in wurtzite ZnO", "Capture at the (+2/+1) level of Bi_Zn in wurtzite ZnO, alone and with a neighbouring defect", "Capture at the (+2/+1) level of defects on a site of Zn in wurtzite ZnO", "Capture at the (+2/+1) level of Bi on a cation's site, in several hosts"], "method": "Every value is calculated by DFT, and not measured, in our plane-wave PAW DFT code. Each is under its method's name: the screened hybrid HSE06; DD-r²SCAN, which is r²SCAN with a share of 1/ε∞ = 0.229 of unscreened exact exchange; the middle-range hybrid HISS; or plain r²SCAN, whose gap is too narrow. The cell has 140 sites, on r²SCAN's lattice, with one mean-value k-point and smooth cutoffs centred on 510 eV (HSE06 and HISS) and 540 eV (DD-r²SCAN and r²SCAN). Each charge's start came from a search of many sites, shapes and spins in r²SCAN and HSE06. HSE06 relaxed those starts. To find two states that a downhill path joins, one charge's structure is then given the other charge and relaxed. Each method relaxed both states at those spins, and followed each along the line through the minima, with closed shells kept unpolarised. Lower electronic states were searched for at both minima's structures, and not at the other points. The points take a looser SCF tolerance than the default, which moved a test's energy by under 0.2 meV. Where the carrier leaves its orbital on the defect, the difference of the two curves is extended as a straight line. Levels have Kumagai and Oba's correction (Phys. Rev. B 89, 195205), and count from that method's own band edges. The ions beyond the cell are added, as a second vibration that a point charge displaces, to the relaxation energies, Huang–Rhys factors, light, barriers and cross-sections. Cross-sections follow Alkauskas, Yan and Van de Walle (Phys. Rev. B 90, 075202), on each method's anharmonic curves. All take HSE06's electron–phonon coupling with the bands within 26 meV of the edge, uncorrected for the cell's charge, and a point charge's Sommerfeld factor at HSE06's harmonic mean mass. That analysis is by our own code. There is no spin–orbit coupling, dispersion term, vibrational entropy or narrowing of the gap by vibrations.", "lab_check": {"result": "This kind missed most of the marks that were set before it was compared with measurements. Only its levels passed. The figures are HSE06's, mostly for Si, Ge and GaN, and no gate oxide or silicon nitride was checked.", "levels": "Passed in HSE06 and DD-r²SCAN, and missed in the other two. 55 of 57 were found, and missed by 0.13 eV on average (10% of the gap), and by up to 0.67. DD-r²SCAN's missed by 0.13, HISS's by 0.18 and r²SCAN's by 0.28. Differences within a host missed by 0.14 eV, which is 90% of their mean size, though those over 0.2 eV had the right sign in 93% of pairs. The only three in oxides (Ga₂O₃ and ZnO) were all about 0.4 eV too shallow (34 to 71% of their depth). HSE06's gaps of GaN and AlN are 8% too narrow, and the other hybrids' 5 to 16% too wide. Oxides' gaps may be further off.", "relaxation_energies": "Missed. 20 were too large by 0.17 eV on average (53% of the measured mean), as an offset and not a factor, and the other hybrids' were larger still. In GaN about 0.07 eV of that comes from how the measured ones are defined. Changes within a host were good to 28%, and those over 0.1 eV had the right sign in 96% of pairs. Ten phonon energies were 37% too low, largely as they leave out the ions beyond the cell.", "light": "Missed. All 16 energies were too low, by 0.45 eV on average (17%; DD-r²SCAN's missed by 12% and HISS's by 11%) and by up to 1.3 in ZnO, though changes over 0.2 eV within a host all had the right sign. Ten widths in GaN were within 11% on average, but their order was unreliable.", "cross_sections": "Missed badly. 30 of 44 got a value. The 16 that release under three times their relaxation energy were off by a median factor of 10, and by up to 10⁵. The other 14 were off by a median factor of about 6,000, and by up to 10¹⁰ or more, nearly all too low, as were all 7 at attractive centres.", "barriers": "Missed. The cross-sections' own had a value for only 11, which missed by 0.02 eV on average, or as much as their size. Of the 16 classical barriers on the curves, 8 were under 0.1 eV, and the rest were 0.12 to 2.3 eV. So a high barrier or a small cross-section here doesn't show that the real capture is slow."}, "known_error": "A random sample, of 69 levels of 25 defects, was repeated in HSE06 in a cell about twice as large, at one k-point. In gaps over 2 eV the levels moved by 0.3% of the gap on average, the relaxation energies by 1.5% of their mean and the barriers by 5% of theirs. In narrower gaps those were 1.3%, 7% and 27%, the last mostly in a few cases. Cross-sections typically moved under twofold, but at worst by over 10⁵ (in Ge). By the later, fuller set of those repeats, about one in nine distances between the minima, and one in seven Huang–Rhys factors, moved by 10% or more. Searching 26 crossings in all coordinates changed their barriers by about 20% of their mean, and lowered 5 by over 0.1 eV. In a small cell, VASP's HSE06 repeated 172 sums of the two relaxation energies to 0.3% of their mean in the wider gaps, and to 0.5% in the narrower. In one more it ended in another electronic state, and was 55% higher. A barrier that rests on an extended curve is rough. Searching 47 defects again, with three times the random moves, found a state that was over 0.1 eV lower at 5 of their 154 stable charges (3%), all in oxides.", "definitions": "Q is the mass-weighted distance along the straight line from the higher charge's minimum (x = 0) to the lower's (x = 1). A charge's relaxation energy is its energy at the other's structure above its own minimum. Its phonon energy is from the cell's curvature along Q about that minimum, and its Huang–Rhys factor counts the phonons in its relaxation. A barrier on the curves is the least classical energy at which the two states meet, with the carrier at its band's edge. Tunnelling or a crossing off the line can make a real activation energy far lower, and a repulsive centre's field adds to it. Marcus's is (released − λ)²/4λ, for the mean relaxation energy λ, where the two are within twofold. A capture is inverted if it releases more than the final charge's relaxation energy. Light's energies are vertical ones, between the level and that band's edge. They're given where they lie in the gap and both charges keep the carrier on the defect, and don't show that it glows. A width is at half height, for a Gaussian. It takes one vibration along the line for all those in the cell, and so is narrower than they would give wherever soft and stiff ones both take part. A cross-section is for direct capture by many phonons alone, into one final structure, and is the coefficient over √(3kT/m), with the density-of-states mass. It leaves out capture through excited or hydrogen-like states, other vibrations, Auger capture and light, so a real one can be far larger. The carrier is taken to be in its band, though many oxides trap holes by themselves. A host's atom between the sites, with an empty site beside it, has sometimes just swung aside by about 1 Å, with its bonds whole. A small v is a vacancy.", "notes_with_values_in_HSE06_unless_they_name_another_method": ["Some of these results are doubtful; see the notes after them."], "band_gap_eV": {"HSE06": 2.54, "DD-r²SCAN": 3.35, "HISS": 3.46, "r²SCAN": 1.26}, "level_above_valence_band_eV": {"HSE06": 0.4, "DD-r²SCAN": 0.81, "HISS": 0.83, "r²SCAN": -0.39}, "distance_between_the_minima_u½Å": {"HSE06": 1.64, "DD-r²SCAN": 1.65, "HISS": 1.63, "r²SCAN": 1.52}, "longest_move_of_an_atom_Å": {"HSE06": 0.14, "DD-r²SCAN": 0.15, "HISS": 0.15, "r²SCAN": 0.14}, "part_of_each_relaxation_energy_from_ions_beyond_the_cell_eV": 0.21, "states": [{"charge": 2, "net_spin_μB": 1, "structure_in_HSE06": "One Bi lies on a 4-fold site of Zn, with 4 O at 2.10 to 2.11 Å.", "relaxation_is_a_rough_one_from_an_extended_curve_in": "r²SCAN", "relaxation_energy_eV": {"HSE06": 0.67, "DD-r²SCAN": 0.7, "HISS": 0.78, "r²SCAN": 0.48}, "phonon_energy_meV": {"HSE06": 39, "DD-r²SCAN": 40, "HISS": 44, "r²SCAN": 32}, "Huang_Rhys_factor": {"HSE06": 15.0, "DD-r²SCAN": 15.0, "HISS": 16.0, "r²SCAN": 11.0}}, {"charge": 1, "net_spin_μB": 0, "structure_in_HSE06": "One Bi lies on a 4-fold site of Zn, with 4 O at 2.19 to 2.21 Å.", "relaxation_energy_eV": {"HSE06": 0.72, "DD-r²SCAN": 0.76, "HISS": 0.85, "r²SCAN": 0.55}, "phonon_energy_meV": {"HSE06": 40, "DD-r²SCAN": 41, "HISS": 44, "r²SCAN": 35}, "Huang_Rhys_factor": {"HSE06": 16.0, "DD-r²SCAN": 16.0, "HISS": 17.0, "r²SCAN": 13.0}}], "electron_capture": {"reaction": "Bi_Zn(+2) + e⁻ → Bi_Zn(+1)", "centre": "attractive", "energy_released_eV": {"HSE06": 2.14, "DD-r²SCAN": 2.54, "HISS": 2.63, "r²SCAN": 1.65}, "barrier_rests_on_an_extended_curve_in": "DD-r²SCAN, HISS and r²SCAN", "Marcus's_barrier_eV": {"HSE06": 0.75, "DD-r²SCAN": 1.12, "HISS": 1.0, "r²SCAN": 0.63}, "emitted_light_eV": {"HSE06": 1.42, "DD-r²SCAN": 1.78, "HISS": 1.78, "r²SCAN": 1.1}, "its_width_at_0_K_eV": {"HSE06": 0.44, "DD-r²SCAN": 0.46, "HISS": 0.49, "r²SCAN": 0.39}, "absorbed_light_that_frees_the_carrier_eV": {"DD-r²SCAN": 3.25, "HISS": 3.41}, "doubts_on_the_cross_section": "An attractive centre often captures much faster through its hydrogen-like states.", "direct_multiphonon_cross_section_at_300_K_cm²": {"HSE06": 4.4e-19, "DD-r²SCAN": 6.4e-22, "HISS": 6.3e-21, "r²SCAN": 2.8e-17}, "its_range_among_the_hybrids_in_decades": 2.8, "in_HSE06": {"coupling_eV_per_u½Å": 0.15, "coupling_taken_at": "Bi_Zn(+1)", "Sommerfeld_factor_at_300_K": 18.0, "coefficient_at_300_K_cm³_per_s": 1e-11, "cross_section_cm²": {"150 K": 8.7e-20, "450 K": 3.3e-18}, "its_activation_energy_near_300_K_eV": 0.11}}, "hole_capture": {"reaction": "Bi_Zn(+1) + h⁺ → Bi_Zn(+2)", "centre": "repulsive", "energy_released_eV": {"HSE06": 0.4, "DD-r²SCAN": 0.81, "HISS": 0.83, "r²SCAN": -0.39}, "barrier_on_the_curves_eV": {"HSE06": 0.03, "DD-r²SCAN": 0.0, "HISS": 0.0}, "Marcus's_barrier_eV": {"HSE06": 0.03, "DD-r²SCAN": 0.0, "HISS": 0.0, "r²SCAN": 0.4}, "emitted_light_eV": {"DD-r²SCAN": 0.1}, "absorbed_light_that_frees_the_carrier_eV": {"HSE06": 1.12, "DD-r²SCAN": 1.57, "HISS": 1.68, "r²SCAN": 0.16}, "doubts_on_the_cross_section": "The coupling along the line is very weak, as it is where symmetry forbids it, so other vibrations, or a band just past the edge, may carry the capture. With the coupling at Bi_Zn(+1) instead, HSE06 gives 4.3e-22 cm².", "direct_multiphonon_cross_section_at_300_K_cm²": {"HSE06": 2.4e-20, "DD-r²SCAN": 7.6e-20, "HISS": 7.3e-20}, "its_range_among_the_hybrids_in_decades": 0.5, "in_HSE06": {"coupling_eV_per_u½Å": 0.0024, "coupling_taken_at": "Bi_Zn(+2)", "Sommerfeld_factor_at_300_K": 0.0015, "coefficient_at_300_K_cm³_per_s": 2.2e-13, "cross_section_cm²": {"150 K": 3.1e-21, "450 K": 6e-20}, "its_activation_energy_near_300_K_eV": 0.07}}, "agreement_between_methods": {"the_level_lies": {"in the gap's lower half": "HSE06, DD-r²SCAN and HISS", "outside the gap": "r²SCAN"}, "the_lower_barrier_on_the_curves_is": {"the hole's": "HSE06, DD-r²SCAN, HISS and r²SCAN"}, "the_electron's_capture_is": {"inverted": "HSE06, DD-r²SCAN, HISS and r²SCAN"}, "the_hole's_capture_is": {"not inverted": "HSE06 and r²SCAN", "inverted": "DD-r²SCAN and HISS"}, "range_of_λ_among_the_hybrids_as_percent_of_its_mean": 17}, "atoms_in_HSE06": {"orbital_that_takes_the_carrier": "By Löwdin's projections at x = 0.5 and one k-point, which can make like atoms differ, it has 20% on Bi1 (mostly s), 16% on O3 (mostly p), 15% on O2 (mostly p), 15% on O1 (mostly p) and 14% on O4 (mostly p), and 4% on the half of the atoms that is furthest from the defect.", "bonds_and_near_distances_that_change_most_Å_from_+2_to_+1": ["O4–Bi1 2.113 → 2.210", "O3–Bi1 2.103 → 2.191", "O2–Bi1 2.102 → 2.189", "O1–Bi1 2.102 → 2.188", "Zn1–O3 2.076 → 2.009", "Zn2–O2 2.077 → 2.010"], "columns": "atom | place at x = 0, in Å from the defect's middle | move to x = 1, in Å | moments at x = 0 and 1, in μB | Bader charges likewise", "nearest_atoms": ["Bi1 | 0.00 0.00 0.00 | 0.00 0.00 0.05 | 0.14 0.00 | 2.12 1.92", "O3 | 0.00 2.01 -0.61 | 0.00 0.07 -0.03 | 0.19 0.00 | -1.20 -1.29", "O4 | 0.00 0.00 2.11 | 0.00 0.00 0.14 | 0.16 0.00 | -1.22 -1.29", "Zn1 | 0.00 1.94 -2.69 | 0.00 -0.01 0.04 | 0.00 0.00 | 1.31 1.31", "Zn2 | -1.68 -0.98 -2.69 | 0.01 0.00 0.04 | 0.00 0.00 | 1.31 1.31"]}, "curves_in_HSE06": {"columns": "x | Q in u½Å | the cell's energy in eV above its own minimum, of Bi_Zn(+2) | of Bi_Zn(+1). Brackets mark a point that the curve leaves out, as one charge's electrons are changing their state there or before it, and a dash one that wasn't obtained.", "points": ["-2.22 | -3.64 | 2.579 | (4.587)", "-1.64 | -2.69 | 1.402 | (3.276)", "-1.09 | -1.79 | 0.608 | 2.150", "-0.54 | -0.89 | 0.147 | 1.203", "0.00 | 0.00 | 0.000 | 0.511", "0.25 | 0.41 | 0.030 | 0.288", "0.50 | 0.82 | 0.119 | 0.128", "0.75 | 1.23 | 0.262 | 0.032", "1.00 | 1.64 | 0.459 | 0.000", "1.52 | 2.50 | (1.017) | 0.138", "2.09 | 3.43 | (1.481) | 0.595", "2.69 | 4.41 | – | 1.392", "3.32 | 5.45 | – | 2.589"]}, "host_crystal": {"primitive_cell_Å": ["3.2354 0.0000 0.0000", "-1.6177 2.8020 0.0000", "0.0000 0.0000 5.2115"], "supercell_matrix": [[2, 4, -1], [1, -3, -1], [-4, -3, -1]], "nearest_image_Å": 12.4, "means_over_directions_in_r²SCAN": {"optical_permittivity": 4.36, "static_permittivity": 9.08, "mean_longitudinal_optical_phonon_meV": 70}, "masses_of_one_band_and_valley_in_HSE06": {"electron": {"density_of_states": 0.25, "harmonic_mean": 0.25}, "hole": {"density_of_states": 1.7, "harmonic_mean": 0.7}}}, "notes_on_the_results": {"notes_with_values_in_HSE06_unless_they_name_another_method": ["In r²SCAN the level lies outside the gap, so one of the two charges would give up its carrier to a band."]}, "run_times": ["HSE06 relaxation and search for lower electronic states in our DFT code, 3 runs (140 atoms): 17 to 20 s each on one H100.", "HSE06 in our DFT code: both charges' relaxations, the points of both curves, and the searches for lower electronic states (140 atoms): 140 s on one H100.", "HSE06 relaxation of the perfect supercell, and band edges in the primitive cell, in our DFT code (140 atoms): 13 s on one H200.", "HSE06 electron–phonon couplings with the band edges in our DFT code (140 atoms): 116 s on one H100.", "DD-r²SCAN in our DFT code: both charges' relaxations, the points of both curves, and the searches for lower electronic states (140 atoms): 180 s on one H100.", "DD-r²SCAN relaxation of the perfect supercell, and band edges in the primitive cell, in our DFT code (140 atoms): 17 s on one H200.", "HISS in our DFT code: both charges' relaxations, the points of both curves, and the searches for lower electronic states (140 atoms): 179 s on one H100.", "HISS relaxation of the perfect supercell, and band edges in the primitive cell, in our DFT code (140 atoms): 26 s on one H200.", "r²SCAN in our DFT code: both charges' relaxations, the points of both curves, and the searches for lower electronic states (140 atoms): 851 s on 32 vCPUs (Intel Xeon).", "r²SCAN relaxation of the perfect supercell, and band edges in the primitive cell, in our DFT code (140 atoms): 12 s on 32 vCPUs (AMD EPYC)."]}